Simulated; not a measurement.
{"formula": "Ba2SiTe2S2", "space_group": "P2_1/m", "property": "lattice thermal conductivity", "of": {"temperature_K": 600}, "method": {"name": "the phonons' Boltzmann equation with three-phonon, four-phonon and isotope scattering, and wave-like tunnelling between branches, on forces from r²SCAN+rVV10", "program": "The DFT code, phono3py 4.13 and FourPhonon 1.3, with our own scripts for the force constants", "known_error": "In our test of r²SCAN near 300 K on 7 crystals with such strongly damped phonons, it was typically a factor of 1.4 from the measured value, and mostly too low."}, "notes": ["Te and S are ordered here on sites with like surroundings, over which a real sample may mix them at random. The conductivity is the ordered model's. Scattering by disorder is left out, so the disordered alloy's may be several times lower, above all where it mixes unlike masses.", "The conductivity is a mean over directions, for the perfect lattice as it is at 0 K, whether or not that survives to this temperature.", "The force constants were fitted to the forces in 100 randomly displaced supercells, with Born charges found by perturbation theory with r²SCAN.", "The strongest bonds set the cubic forces' share, which says little of a loosely held atom.", "The carriers' medians are weighted by the heat that each mode carries, and that of the free path needn't be the product of the other two. These medians follow whichever modes still carry the heat, so more scattering can raise them.", "Branches are counted from the lowest at each wavevector.", "The phonons' mesh has 567 wavevectors, and a listed mode's share of the heat is that of all its equivalent wavevectors together. The modes nearest Γ also stand for the longer waves that the mesh misses, so their shares, and those of the lowest frequencies, depend on the mesh.", "Tunnelling between branches is in the conductivity, and is left out of the shares of the heat and of the medians.", "An element's sites are numbered in the order in which the structure lists them.", "Wavevectors q are in the reciprocal axes of the conventional cell.", "The values leave out spin–orbit coupling.", "The remaining notes are on the crystal's structure and ground state.", "The gap in r²SCAN+rVV10 is typically 20 to 30% too narrow, by our tests.", "With spin–orbit coupling a gap in r²SCAN+rVV10 is usually too narrow, so it needn't be nearer the real one than the gap without."], "caution": "Some of these results are doubtful; see the notes after them.", "values": {"conductivity_W_per_m_K": 0.75, "conductivity_by_axis_W_per_m_K": {"a": 0.63, "b": 0.96, "c": 0.67}, "principal_conductivities_W_per_m_K": [0.61, 0.67, 0.96], "isotopically_pure_conductivity_W_per_m_K": 0.75, "conductivity_in_100_nm_grains_W_per_m_K": 0.63, "conductivity_by_axis_within_one_100_nm_grain_W_per_m_K": {"a": 0.52, "b": 0.84, "c": 0.56}, "frequency_below_which_heat_is_carried_in_100_nm_grains_cm-1": {"50%": 35, "90%": 80}, "percent_of_heat_by_the_lowest_three_branches_in_100_nm_grains": 71, "lattice_thermal_diffusivity_mm2_per_s": 0.58, "isochoric_heat_capacity_MJ_per_m3_K": 1.29, "heat_carriers": {"median_free_path_nm": 11, "median_speed_km_per_s": 1.7, "median_lifetime_ps": 5.7, "percent_of_heat_capacity_that_carries_half_the_heat": 1.1}, "frequency_below_which_heat_is_carried_cm-1": {"50%": 31, "90%": 70}, "percent_of_heat_by_frequency_cm-1": {"0 to 20": 27, "20 to 40": 41, "40 to 60": 18, "60 to 80": 6, "80 to 100": 2, "100 to 120": 1, "over 120": 4}, "percent_of_heat_by_branch": {"1": 32, "2": 22, "3": 22, "4": 5, "5": 2, "6": 2, "7 to 42": 15}, "modes_that_carry_the_most_heat": [{"branch": 3, "at": "q = (1/9, 0, 0)", "equivalent_wavevectors": 2, "frequency_cm-1": 16, "speed_km_per_s": 3.0, "lifetime_ps": 27, "percent_of_heat": 2.2}, {"branch": 1, "at": "q = (0, 1/9, 0)", "equivalent_wavevectors": 2, "frequency_cm-1": 9, "speed_km_per_s": 1.7, "lifetime_ps": 74, "percent_of_heat": 2.2}, {"branch": 3, "at": "q = (1/9, 1/9, 0)", "equivalent_wavevectors": 4, "frequency_cm-1": 24, "speed_km_per_s": 3.2, "lifetime_ps": 13, "percent_of_heat": 2.2}, {"branch": 1, "at": "q = (1/9, 0, 0)", "equivalent_wavevectors": 2, "frequency_cm-1": 9, "speed_km_per_s": 1.6, "lifetime_ps": 80, "percent_of_heat": 2.0}, {"branch": 2, "at": "q = (0, 1/9, 0)", "equivalent_wavevectors": 2, "frequency_cm-1": 11, "speed_km_per_s": 2.1, "lifetime_ps": 40, "percent_of_heat": 1.7}, {"branch": 2, "at": "q = (0, 0, 1/7)", "equivalent_wavevectors": 2, "frequency_cm-1": 11, "speed_km_per_s": 2.0, "lifetime_ps": 41, "percent_of_heat": 1.6}, {"branch": 3, "at": "q = (0, 0, 1/7)", "equivalent_wavevectors": 2, "frequency_cm-1": 19, "speed_km_per_s": 3.5, "lifetime_ps": 14, "percent_of_heat": 1.6}, {"branch": 1, "at": "q = (1/9, 0, −1/7)", "equivalent_wavevectors": 2, "frequency_cm-1": 9, "speed_km_per_s": 2.0, "lifetime_ps": 42, "percent_of_heat": 1.6}], "heat_capacity_weighted_anharmonic_linewidth_percent_of_frequency": 4.9, "cubic_forces_at_classical_thermal_displacements_percent_of_harmonic": 27, "four_phonon_percent_of_heat_carrying_phonons_scattering": 15, "tunnelling_percent_of_conductivity": 16}, "structure": {"cell": {"a": 7.223, "b": 6.99, "c": 9.173, "beta": 108.55}, "sites": [["Ba", "2e", 0.2069, 0.25, 0.0474], ["Ba", "2e", 0.2251, 0.25, 0.5578], ["Si", "2e", 0.7971, 0.25, 0.2035], ["Te", "2e", 0.6079, 0.25, 0.3906], ["Te", "2e", 0.6268, 0.25, 0.9188], ["S", "4f", 0.0148, 0.5082, 0.7459]], "relaxed_in": "r²SCAN+rVV10", "starting_structure": "a calculated one from the Open Quantum Materials Database"}, "ground_state": {"method": "r²SCAN+rVV10", "program": "dft", "energy_above_hull_meV_per_atom": 0, "magnetic_order": "none"}, "notes_on_the_results": {"notes": ["The direction of the lowest principal value lies 10° from the normal to b and c.", "The conductivity would be 20% higher without four-phonon scattering, and unchanged in the relaxation-time approximation.", "Our own correction for the longest sound waves, which phono3py's mesh samples poorly, gives 11% of the conductivity.", "The grains' walls are taken to scatter every phonon. The conductivity in grains includes 0.12 W/(m K) of tunnelling, which was calculated again with the walls' scattering added to the modes' widths. The values by axis within one grain include tunnelling.", "Tunnelling isn't calculated again for the mean values without four-phonon scattering and with one isotope of each element, but is held at 0.12 W/(m K).", "By the fitted force constants, the lowest optical mode at Γ is 42 cm⁻¹, with 46% of its kinetic energy on Ba (28% on Ba2 and 18% on Ba1) and 46% on Te (33% on Te1 and 13% on Te2); and the lowest mode of the waves that double the cell, at q = (1/2, 0, 1/2), is 24 cm⁻¹, with 46% of its kinetic energy on Te (23% on Te2 and 23% on Te1) and 40% on Ba (24% on Ba2 and 17% on Ba1). Under 40 cm⁻¹ the fit can be off by tens of cm⁻¹, and can hide a weak instability. A mode can be low because its atoms are heavy, so these shares needn't show which atom is held most loosely.", "At 600 K its phonons are strongly damped. Heat then also shifts their frequencies, which is left out, and can change the value by a third or more.", "A separate calculation of its harmonic spectrum, by frozen waves, found no imaginary mode at its own wavevectors."]}, "run_times": {"this_property": ["Drawing of randomly displaced supercells: 2 s on 4 vCPUs (AMD EPYC).", "r²SCAN+rVV10 single point, 104 runs: from 9 s (56 atoms, 4 k-points) to 47 s (70 atoms, 12 k-points) on 16 vCPUs (AMD EPYC), summing to 29 min.", "r²SCAN DFPT permittivity and Born charges with their ground state (14 atoms, 36 k-points, further k-points of its own for the field's response): 42 s on 16 vCPUs (AMD EPYC).", "phono3py and FourPhonon, phonon Boltzmann transport with three-phonon scattering and randomly sampled four-phonon processes, after a fit of force constants to given forces (14 atoms, 567 three-phonon q-points): 5.0 min on 16 vCPUs (AMD EPYC).", "Together these used 9.4 vCPU-hours."]}}